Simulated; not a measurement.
{"formula": "Nb8Ni2PdSb4", "space_group": "I-42m", "property": "orbital make-up of the electronic states", "method": {"name": "r²SCAN, with Löwdin's projections of the states", "program": "our DFT code", "known_error": "In our tests on 61 crystals, our DFT code and VASP agreed within 0.05 eV on a centre and 1 point on a share nine times in ten, but another choice of orbitals often changes a share by 10 to 60% of itself, and typically moves a centre by 0.1 eV, or by 0.3 for an early metal's d and 0.7 for a metal's p."}, "notes": ["Our DFT code projects the states on free atoms' orbitals, made orthogonal by Löwdin's method, and our own script averages over energy, so counts and shares are approximate.", "A shell's centre is the mean energy of the middle 80% of its filled states, over all its element's atoms, and its marks are the means around their 10% and 90% points. Its count includes its share of the bonds, so a formally empty shell has one too.", "Energies are from the Fermi level, and states are counted down to −12 eV, or −17 for Nb 4d, Sb 5s and Sb 5p. A shell may have gaps between its marks, so its centre is a mean and needn't be a level. Weight in a distant band can pull a mark far out, and the centre too.", "Densities of states are of both spins, and are converged to about 5%, except beside narrow peaks and in dips. Those at the Fermi level are averaged over about 0.1 eV, so beside a steep edge they take in its tail.", "The rest of the states lies in shells that aren't named, such as most elements' outer s, or in no orbital, as between the atoms. Most metals' empty p shells aren't projected on, so their neighbours' counts and shares take in part of that weight.", "These states are calculated without spin–orbit coupling, which would split Sb 5p."], "structure": {"cell": {"a": 10.529, "c": 4.898}, "sites": [["Nb", "16j", 0.0797, 0.2939, 0.2412], ["Ni", "4c", 0, 0.5, 0], ["Pd", "2a", 0, 0, 0], ["Sb", "8i", 0.1511, 0.1511, 0.7229]], "relaxed_in": "r²SCAN", "starting_structure": "a calculated one, made by putting other elements into a structure from the Materials Project or the Crystallography Open Database and relaxing it with the learned potential PET-OMat"}, "values": {"filled_shells": {"Nb 4d": {"electrons_per_atom": 4.4, "centre_eV": -2.2, "lower_mark_eV": -5.1, "upper_mark_eV": -0.4}, "Ni 3d": {"electrons_per_atom": 8.7, "centre_eV": -2.67, "lower_mark_eV": -3.8, "upper_mark_eV": -1.0}, "Pd 4d": {"electrons_per_atom": 9.4, "centre_eV": -3.53, "lower_mark_eV": -5.1, "upper_mark_eV": -1.8}, "Sb 5s": {"electrons_per_atom": 1.4, "centre_eV": -10.47, "lower_mark_eV": -11.2, "upper_mark_eV": -6.8}, "Sb 5p": {"electrons_per_atom": 3.4, "centre_eV": -3.88, "lower_mark_eV": -5.7, "upper_mark_eV": -1.4}}, "states_at_the_fermi_level_per_eV_per_atom": 0.69, "mean_states_per_eV_per_atom_in_ranges_from_the_fermi_level": {"−1.5 to 0 eV": 0.9, "−0.3 to 0 eV": 0.84, "0 to 0.3 eV": 0.56, "0 to 1.5 eV": 0.63}, "shares_at_the_fermi_level_percent": {"Nb 4d": 71, "Ni 3d": 16, "Sb 5p": 5, "Pd 4d": 2, "the rest": 5}, "states_at_the_fermi_level_per_eV_per_atom_of_its_element": {"Nb 4d": 0.91, "Ni 3d": 0.84, "Pd 4d": 0.23, "Sb 5s": 0.006, "Sb 5p": 0.14}}, "ground_state": {"method": "r²SCAN", "program": "our DFT code", "energy_above_hull_meV_per_atom": 33, "magnetic_order": "none"}, "notes_on_the_results": {"notes": ["Within 1.5 eV of the Fermi level the density of states, per eV and atom and averaged over about 0.1 eV, is highest (1.47) at −1.20 eV. Within 1.5 eV of the Fermi level it is lowest (0.45) at +0.80 eV."]}, "run_times": {"this_property": ["Our DFT code, r²SCAN single point with density of states (15 atoms, 8×8×8 k-mesh, 15×15×15 k-mesh for the density of states): 2.5 min on 16 vCPUs (AMD EPYC)."]}}